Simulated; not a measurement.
{"material": "amorphous SiO₂/largely crystalline HfO₂ with an oxide layer of 50% Ba and 50% Yb", "family": "dipole layers between amorphous silica and largely crystalline hafnia", "design": {"dopant": "Ba", "codopant": "Yb", "share": 50}, "added_cations_1e14_per_cm2": {"Ba": 3.63, "Yb": 3.63}, "method": "Learned potentials made this structure. NEP89 quenched the two films, and PET-MAD relaxed them, and then, with every mass set to 25 u, melted the middle of the stack at 5000 K, held it at 3200 K for 4.5 ps, cooled it to 1400 K in 9 ps and then to 100 K, and relaxed it. r²SCAN in VASP at 420 eV (PAW, Γ point, dipole correction) then relaxed it for up to 12 steps, towards 0.12 eV/Å. Atoms tagged 0 stayed where the potentials put them, and those tagged 2 moved as one body. A threshold shift is the vacuum step of a blank, which is the same stack with a layer of HfO₂, less this stack's. The learned potential is poor for open 4f shells, so it melted Lu in place of Yb, and only the DFT relaxation tells the two apart. There Yb is trivalent, with its 4f electrons held in the core, so their levels are left out of the gap. Our DFT code has no PAW file of Eu, Gd or Yb with 4f in the core, so VASP calculated these cells. The undoped ones are our DFT code's.", "check_against_measurements": "This method missed its check: for six elements, differences between mean shifts were 0.32 V off, where 0.25 was allowed and predicting no change gives 0.44. That supports a large change's direction, and not its size. The other quantities are unchecked. No measured shift was compared for Ba. No measured shift was compared for Yb.", "limits": "There is no silicon channel, gate metal or fixed charge, and the layer was put at the interface by hand. The potentials have no explicit long-range electrostatics. PET-MAD's energies favour large dipoles more than r²SCAN's do, so it probably exaggerates differences between layers. The slab's free faces can set its gap. The melt's height is fixed by an assumed volume for each oxide, which the added thickness mostly repeats.", "note": "This is one small glass. Its step scatters from glass to glass by 0.6 to 1.2 V, depending on the layer, so only the mean of many is a prediction. A state's shares are of its weight inside VASP's PAW spheres, and another division would give other shares.", "zero_of_the_shifts": "The blank only adds HfO₂ to HfO₂, which should shift nothing, yet its vacuum step lies 0.26 ± 0.05 V from that of the stack with no layer, for an unknown cause. So the zero of these shifts is unsure by about that much, and those from the blank were mostly more negative than the measured ones.", "threshold_shift_of_all_cells_V": {"mean": -0.922, "standard_error": 0.08, "cells": 127, "mean_from_the_stack_with_no_layer": -0.654}, "r2SCAN": {"vacuum_step_hafnia_less_silica_eV": -0.76, "slab_gap_eV": 4.251, "highest_filled_state_shares": {"Si": 0.0, "O": 0.94, "Hf": 0.06, "Yb": 0.0, "Ba": 0.0}, "lowest_empty_state_shares": {"Si": 0.04, "O": 0.32, "Hf": 0.19, "Yb": 0.34, "Ba": 0.12}, "threshold_shift_V": -0.644, "largest_force_left_eV_per_angstrom": 0.252, "dopants": {"Ba": {"effective_coordination_number": 6.45, "oxygen_bond_angstrom": 2.724, "share_of_its_oxygens_on_Si": 0.56, "share_of_its_oxygens_on_Hf": 0.56}, "Yb": {"effective_coordination_number": 4.59, "oxygen_bond_angstrom": 2.169, "share_of_its_oxygens_on_Si": 0.59, "share_of_its_oxygens_on_Hf": 0.41}}, "Si_O_Si_bridges": 41, "oxygens_on_one_Si": 14, "O_O_bonds": 0}, "structure_from_the_learned_potentials": {"cell_angstrom": [10.5, 10.5, 29.0], "elements": "Si O Si O O Si Si O Si O O O O Si O Si O O O O Si O Si O O Si Si Si O O O O Si O O Si O O O Si O O O Si O Si O O O O O O O Si Si O O O O O O O Si Si Si O Si O O Si O O O Hf O O O Hf Hf O Hf O O O O O O O O O O Hf O O O Hf O O O Hf O O O O O Hf O O O Hf O Hf O Hf Hf O Hf O O O O O Hf Hf O Hf Hf O O O Hf O Hf Hf O O Hf O O O Hf O Hf Hf O O Yb O O O Ba Yb O O O Yb O O Yb Ba Ba Ba", "tags": "000011000110111111111010000111101010110101001101010011001110000000001100122111212212122122211111112122112221221221221211122211112212211221222111111111111111111111", "positions_angstrom": [[4.75, 7.036, 8.48], [2.42, 5.132, 5.734], [0.911, 1.338, 5.998], [9.968, 1.146, 5.23], [8.435, 0.552, 11.782], [7.428, 5.735, 9.11], [4.015, 5.354, 6.111], [6.361, 6.863, 8.69], [9.177, 10.267, 5.662], [10.148, 8.145, 9.576], [2.699, 7.903, 12.057], [8.077, 5.046, 7.832], [9.016, 4.356, 11.952], [4.372, 0.354, 10.841], [6.768, 4.634, 10.13], [9.432, 7.402, 10.843], [2.859, 4.191, 10.342], [6.679, 5.114, 12.69], [4.557, 1.021, 9.354], [2.137, 8.679, 9.416], [1.716, 4.66, 9.281], [4.184, 5.686, 7.72], [3.197, 8.258, 10.568], [8.884, 2.545, 7.944], [4.571, 6.675, 5.323], [6.017, 2.934, 6.086], [1.333, 4.062, 6.327], [7.103, 1.21, 11.16], [8.465, 7.978, 11.966], [8.22, 5.609, 14.783], [4.435, 9.271, 10.595], [9.097, 10.41, 7.302], [0.042, 4.869, 11.675], [2.568, 8.235, 5.342], [3.025, 0.778, 11.542], [8.727, 3.839, 6.971], [0.155, 9.647, 11.813], [7.111, 1.133, 9.541], [7.56, 3.459, 5.882], [6.933, 4.793, 14.327], [10.188, 4.301, 6.334], [5.722, 0.616, 11.734], [1.618, 2.688, 5.492], [0.97, 7.788, 8.695], [1.45, 6.235, 8.888], [10.033, 0.518, 11.289], [4.386, 8.223, 7.419], [0.262, 1.745, 12.042], [6.209, 0.022, 7.338], [9.931, 0.725, 9.7], [0.701, 8.116, 7.16], [10.209, 9.089, 5.142], [0.388, 4.241, 10.193], [7.461, 4.247, 11.545], [6.171, 10.5, 5.708], [0.667, 1.459, 7.598], [8.586, 6.298, 10.02], [4.528, 4.029, 18.715], [4.031, 6.968, 9.936], [5.818, 1.536, 5.247], [7.659, 10.104, 5.132], [1.819, 3.884, 7.849], [4.148, 8.184, 5.796], [5.887, 1.155, 8.448], [1.2, 8.951, 5.856], [4.926, 4.071, 5.694], [9.696, 1.158, 8.188], [5.078, 9.391, 5.207], [7.082, 2.709, 11.752], [3.42, 3.811, 17.512], [1.77, 10.483, 5.868], [5.759, 2.565, 7.657], [3.637, 6.463, 19.272], [4.266, 2.597, 23.443], [0.266, 9.6, 21.855], [3.602, 9.166, 18.974], [10.007, 4.023, 18.91], [0.326, 9.774, 19.728], [6.932, 7.847, 22.34], [8.362, 9.745, 14.499], [4.268, 6.096, 23.442], [3.123, 0.848, 23.865], [0.855, 10.371, 14.921], [5.565, 7.845, 23.813], [3.833, 2.989, 13.304], [0.268, 6.099, 21.855], [5.516, 9.599, 21.857], [5.419, 5.035, 14.885], [0.313, 4.347, 23.81], [8.042, 2.597, 22.052], [8.044, 6.097, 22.05], [0.092, 5.778, 19.656], [8.488, 8.129, 16.626], [6.199, 8.058, 15.096], [2.114, 2.928, 17.983], [5.097, 2.587, 14.744], [9.929, 1.226, 19.131], [1.596, 4.43, 20.308], [8.372, 4.347, 23.863], [7.764, 7.823, 18.492], [5.513, 2.598, 21.856], [3.124, 7.848, 23.864], [6.197, 6.534, 17.88], [8.887, 9.376, 19.254], [0.263, 2.596, 21.852], [9.517, 2.596, 23.44], [3.121, 4.348, 23.868], [1.598, 0.787, 20.215], [5.563, 4.346, 23.812], [9.52, 9.596, 23.443], [6.854, 0.793, 20.233], [9.517, 6.096, 23.44], [0.316, 0.848, 23.812], [5.443, 5.956, 19.688], [1.681, 4.347, 22.339], [2.794, 9.598, 22.053], [0.829, 2.714, 19.576], [5.516, 6.096, 21.855], [6.488, 9.718, 17.95], [6.352, 7.885, 20.116], [1.221, 7.923, 20.116], [8.374, 0.849, 23.867], [4.268, 9.597, 23.442], [6.931, 0.847, 22.342], [5.583, 0.684, 15.172], [8.125, 0.775, 18.544], [6.859, 9.776, 15.828], [3.136, 5.186, 16.721], [2.791, 2.598, 22.054], [2.795, 6.096, 22.053], [5.772, 2.605, 19.591], [5.564, 0.849, 23.814], [1.68, 0.846, 22.338], [10.096, 9.365, 16.125], [0.859, 9.36, 17.746], [8.043, 9.598, 22.059], [1.682, 7.847, 22.339], [6.601, 4.376, 20.258], [8.374, 7.844, 23.866], [0.315, 7.848, 23.811], [6.93, 4.347, 22.339], [8.8, 6.537, 19.428], [5.251, 9.83, 19.722], [2.435, 7.631, 18.287], [7.016, 2.334, 18.103], [0.816, 6.438, 17.93], [4.855, 6.662, 16.243], [4.476, 1.116, 19.245], [7.058, 3.183, 14.527], [1.066, 4.39, 12.829], [9.196, 1.689, 14.184], [8.273, 7.67, 14.023], [0.077, 6.505, 11.648], [8.715, 0.37, 16.64], [3.222, 7.98, 16.472], [2.202, 2.674, 11.862], [4.115, 2.776, 16.419], [10.443, 7.833, 14.669], [1.233, 8.939, 13.344], [4.019, 5.518, 12.275], [3.055, 0.382, 17.064], [0.498, 5.418, 15.757]]}, "structure_after_r2SCAN": {"cell_angstrom": [10.5, 10.5, 29.0], "elements": "Si O Si O O Si Si O Si O O O O Si O Si O O O O Si O Si O O Si Si Si O O O O Si O O Si O O O Si O O O Si O Si O O O O O O O Si Si O O O O O O O Si Si Si O Si O O Si O O O Hf O O O Hf Hf O Hf O O O O O O O O O O Hf O O O Hf O O O Hf O O O O O Hf O O O Hf O Hf O Hf Hf O Hf O O O O O Hf Hf O Hf Hf O O O Hf O Hf Hf O O Hf O O O Hf O Hf Hf O O Yb O O O Ba Yb O O O Yb O O Yb Ba Ba Ba", "tags": "000011000110111111111010000111101010110101001101010011001110000000001100122111212212122122211111112122112221221221221211122211112212211221222111111111111111111111", "positions_angstrom": [[4.75, 7.036, 8.48], [2.42, 5.132, 5.734], [0.911, 1.338, 5.998], [9.968, 1.146, 5.23], [8.497, 0.723, 11.744], [7.406, 5.719, 9.096], [4.015, 5.354, 6.111], [6.361, 6.863, 8.69], [9.177, 10.267, 5.662], [10.128, 8.121, 9.532], [2.601, 8.001, 12.039], [8.077, 5.046, 7.832], [8.919, 4.336, 11.915], [4.402, 0.388, 10.883], [6.729, 4.572, 10.037], [9.362, 7.458, 10.794], [2.816, 4.24, 10.329], [6.584, 5.314, 12.52], [4.57, 1.026, 9.377], [2.111, 8.728, 9.382], [1.681, 4.682, 9.264], [4.184, 5.686, 7.72], [3.145, 8.323, 10.558], [8.884, 2.545, 7.944], [4.571, 6.675, 5.323], [6.017, 2.934, 6.086], [1.333, 4.062, 6.327], [7.112, 1.266, 11.155], [8.347, 8.218, 11.738], [8.025, 6.156, 14.587], [4.395, 9.309, 10.628], [9.097, 10.41, 7.302], [-0.064, 4.908, 11.631], [2.568, 8.235, 5.342], [3.1, 0.88, 11.632], [8.727, 3.839, 6.971], [0.205, 9.698, 11.822], [7.115, 1.188, 9.535], [7.56, 3.459, 5.882], [6.794, 5.244, 14.188], [10.188, 4.301, 6.334], [5.79, 0.565, 11.73], [1.618, 2.688, 5.492], [0.97, 7.788, 8.695], [1.47, 6.254, 8.871], [10.077, 0.547, 11.261], [4.386, 8.223, 7.419], [0.32, 1.821, 11.9], [6.209, 0.022, 7.338], [9.942, 0.668, 9.668], [0.701, 8.116, 7.16], [10.209, 9.089, 5.142], [0.315, 4.326, 10.138], [7.348, 4.291, 11.501], [6.171, 10.5, 5.708], [0.667, 1.459, 7.598], [8.526, 6.285, 10.051], [4.026, 4.812, 18.361], [3.996, 7.03, 9.921], [5.818, 1.536, 5.247], [7.659, 10.104, 5.132], [1.819, 3.884, 7.849], [4.148, 8.184, 5.796], [5.887, 1.155, 8.448], [1.2, 8.951, 5.856], [4.926, 4.071, 5.694], [9.696, 1.158, 8.188], [5.078, 9.391, 5.207], [6.963, 2.758, 11.799], [3.01, 4.52, 17.098], [1.77, 10.483, 5.868], [5.759, 2.565, 7.657], [3.16, 7.237, 18.645], [3.759, 3.422, 22.988], [-0.242, 10.426, 21.4], [3.236, 9.933, 18.438], [9.693, 4.912, 18.25], [-0.13, 10.593, 19.315], [6.424, 8.672, 21.885], [8.107, 10.259, 14.209], [3.761, 6.921, 22.987], [2.615, 1.673, 23.41], [0.588, 10.878, 14.702], [5.058, 8.67, 23.357], [3.809, 3.298, 13.213], [-0.24, 6.924, 21.399], [5.009, 10.424, 21.401], [5.277, 5.555, 14.7], [-0.194, 5.172, 23.354], [7.534, 3.422, 21.596], [7.537, 6.922, 21.594], [-0.286, 6.649, 19.208], [8.044, 8.785, 16.334], [5.866, 8.597, 14.722], [1.631, 3.708, 17.507], [5.004, 3.088, 14.711], [9.43, 2.058, 18.718], [1.098, 5.227, 19.867], [7.865, 5.172, 23.407], [7.33, 8.554, 18.187], [5.006, 3.423, 21.401], [2.617, 8.673, 23.409], [5.766, 7.284, 17.518], [8.464, 10.145, 18.859], [-0.245, 3.421, 21.397], [9.01, 3.421, 22.984], [2.614, 5.173, 23.412], [1.116, 1.627, 19.768], [5.056, 5.171, 23.357], [9.013, 10.421, 22.988], [6.401, 1.598, 19.791], [9.01, 6.921, 22.984], [-0.192, 1.673, 23.356], [4.918, 6.734, 19.269], [1.174, 5.172, 21.884], [2.287, 10.423, 21.597], [0.336, 3.528, 19.115], [5.009, 6.922, 21.4], [6.113, 10.433, 17.581], [5.879, 8.665, 19.72], [0.783, 8.716, 19.679], [7.867, 1.674, 23.412], [3.761, 10.422, 22.986], [6.424, 1.672, 21.886], [5.231, 1.182, 15.019], [7.662, 1.517, 18.095], [6.558, 10.286, 15.479], [2.778, 5.813, 16.168], [2.284, 3.423, 21.599], [2.288, 6.921, 21.597], [5.326, 3.39, 19.153], [5.057, 1.674, 23.359], [1.173, 1.672, 21.882], [9.717, 9.94, 15.822], [0.49, 10.144, 17.408], [7.536, 10.423, 21.603], [1.175, 8.672, 21.883], [6.11, 5.183, 19.808], [7.866, 8.669, 23.411], [-0.192, 8.674, 23.355], [6.423, 5.172, 21.883], [8.384, 7.27, 19.082], [4.824, 10.633, 19.273], [1.983, 8.49, 17.758], [6.544, 3.079, 17.647], [0.368, 7.324, 17.462], [4.466, 7.299, 15.85], [4.029, 1.901, 18.846], [6.973, 3.662, 14.51], [0.934, 4.39, 12.786], [9.176, 2.238, 13.897], [8.06, 8.18, 13.781], [-0.076, 6.541, 11.681], [8.359, 1.006, 16.276], [2.73, 8.65, 15.862], [2.208, 2.765, 11.833], [3.803, 3.401, 16.195], [10.152, 8.343, 14.549], [1.284, 9.22, 13.482], [3.872, 5.708, 12.27], [2.595, 1.142, 16.608], [0.01, 5.722, 15.701]]}, "run_times": ["melt and quench of 2 cells with the learned potential PET-MAD, 64 runs (162 atoms): 2,030 to 5,521 s each on 4 vCPUs (AMD EPYC, Intel Xeon).", "r²SCAN relaxation in VASP, 128 runs (162 atoms): 865 to 6,816 s each on 16 vCPUs (AMD EPYC, Intel Xeon).", "HSE06 single point in VASP, 4 runs (162 atoms): 1,138 to 2,024 s each on 16 vCPUs (AMD EPYC, Intel Xeon)."]}